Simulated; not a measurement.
{"formula": "SrGa2As2", "space_group": "P2/m", "property": "point defect", "of": {"defect": "interstitial H"}, "method": {"name": "DD-RSH-CAM supercell at one k-point, with the atoms held where r²SCAN left them after a search in PBEsol, and corrected for its size", "program": "VASP 6.6.1, with our DFT code for the band gap and the permittivities, our DFT code for the step to the valence-band top, and pydefect 0.10.1 for the correction", "known_error": "Hydrogen's levels were 0.13 eV from measured ones on average in eight semiconductors. Any check of this hybrid's levels against measurement, here or in the notes, used r²SCAN's step from the supercell's highest filled level to the valence-band top. None was repeated with the hybrid's own step, which is used here. That step is calculated in our DFT code, and is taken to be the same in VASP."}, "notes": ["Charges from +1 to −1 were calculated, in a supercell of 60 atoms whose images lie 9.6 Å apart. There, at one mean-value k-point, away from Γ, VASP relaxed 13 defect structures with PBEsol, and then, with r²SCAN, the best at each charge that the defect held. A relaxation stops, often at its first step in the second functional, once it is predicted to gain under 4 meV more in the first or 8 meV in the second, and that gain is counted. One that runs out of steps may have up to 50 meV left. The size correction (after Kumagai and Oba) uses a static permittivity of 16.7 to 18.6 by axis.", "Only its likeliest places were calculated, so a lower one may have been missed. Only the nearest neighbours are listed, so longer bonds may be left out."], "values": {"host_band_gap_eV": 0.88, "stable_charges": [1, -1], "transition_levels": [{"charges": "+1/-1", "above_valence_band_eV": 0.26, "below_conduction_band_eV": 0.62}]}, "structure": {"cell": {"a": 9.621, "b": 4.056, "c": 12.559, "beta": 95.84}, "sites": [["Sr", "1a", 0, 0, 0], ["Sr", "1g", 0.5, 0, 0.5], ["Sr", "2n", 0.2011, 0.5, 0.2758], ["Ga", "2m", 0.1077, 0, 0.5633], ["Ga", "2m", 0.4, 0, 0.0533], ["Ga", "2n", 0.196, 0.5, 0.8238], ["Ga", "2n", 0.3932, 0.5, 0.7198], ["As", "2m", 0.0522, 0, 0.7576], ["As", "2m", 0.4504, 0, 0.2536], ["As", "2n", 0.244, 0.5, 0.0236], ["As", "2n", 0.2594, 0.5, 0.5343]], "relaxed_in": "r²SCAN", "starting_structure": "a calculated one from the Materials Project"}, "ground_state": {"method": "r²SCAN", "program": "our DFT code", "energy_above_hull_meV_per_atom": 0, "magnetic_order": "none"}, "notes_on_the_results": {"notes": ["VASP then ran DD-RSH-CAM on three of the defect's structures and on the perfect cell, with the atoms held. Those are the states that were stable in r²SCAN or might become so, and the hybrid hasn't tested any other charge. The valence-band top is the perfect cell's highest level, moved by DD-RSH-CAM's own step from its k-point to the true top, and the gap of 0.9 eV is DD-RSH-CAM's by our DFT code. The step from the perfect cell's highest filled level to the valence-band top is 0.59 eV, by two DD-RSH-CAM runs in our DFT code on r²SCAN's structures: the perfect supercell at its one k-point, and the crystal's own cell on a k-mesh. Having only one k-point shifts that level, usually downwards through the exact exchange, and counting the step from it cancels that error. DD-RSH-CAM's share of exact exchange falls from 100% at short range to 9% at long range, which is the inverse of the crystal's electronic permittivity, and is half way between at 0.4 Å.", "As the Fermi level rises through the gap, the defect's charge goes from +1 to −1. (+1/−1) lies 0.26 eV above the valence-band top and 0.62 eV below the conduction-band bottom. It takes more than one electron at once (negative U), and there the charge 0 lies 0.24 eV higher by a hydrogen-like estimate.", "Counting from the valence-band top, the study from r²SCAN's energies, in HSE06's gap of 0.8 eV, has (+1/−1) at 0.20 eV. That puts (+1/−1) 0.62 eV below HSE06's conduction-band bottom.", "At a charge of +1, it has 2 Ga at 1.62 Å. At a charge of −1, it has 1 Ga at 1.93 Å.", "The remaining notes are on the crystal's structure and ground state.", "At its size, the gap in r²SCAN is typically 20 to 40% too narrow, by our tests, and can be under half the real one."]}, "run_times": {"this_property": ["Our DFT code, r²SCAN DFPT permittivity and Born charges with their ground state (20 atoms, 84 k-points, further k-points of its own for the field's response): 7.1 min on 16 vCPUs (AMD EPYC).", "Our DFT code, RPA@r²SCAN dielectric matrix at one q-point with its ground state (20 atoms, 2 k-points, 2,034 empty bands, 150 eV screening cutoff): 1.7 min on 16 vCPUs (AMD EPYC).", "Our DFT code, DD-RSH-CAM single point (20 atoms, 36 k-points): 25 min on 32 vCPUs (AMD EPYC).", "Our DFT code, DD-RSH-CAM's screened stand-in single point with band energies (20 atoms, 36 k-points, bands at 2 k-points): 71 min on 32 vCPUs (AMD EPYC).", "Our DFT code, r²SCAN single point (20 atoms, 24 k-points): 19 s on 4 vCPUs (Intel Xeon 6975P-C).", "Our DFT code, HSE06 single point with band energies (20 atoms, 36 k-points, bands at 2 k-points): 31 min on 32 vCPUs (AMD EPYC).", "Our DFT code, r²SCAN single point with band energies (20 atoms, 48 k-points, bands at 4 k-points): 12 s on 16 vCPUs (AMD EPYC).", "Our DFT code, r²SCAN DFPT Γ-point phonons, permittivity and Born charges with their ground state (20 atoms, 84 k-points, further k-points of its own for the field's response): 9.8 min on 16 vCPUs (AMD EPYC).", "pydefect, finite-size charge corrections, 15 runs: 2 to 3 s each on 4 vCPUs, summing to 36 s.", "Our DFT code, DD-RSH-CAM single point of the perfect supercell for the step to the valence-band top (60 atoms, 1 k-point): 19 s on 16 vCPUs (Intel Xeon).", "Our DFT code, DD-RSH-CAM single point with band edges for the step to the valence-band top (20 atoms, 36 k-points): 28 s on 16 vCPUs (Intel Xeon).", "Its runs, timed or not, include those on the perfect crystal, and the semilocal search for the defect's structures."]}}